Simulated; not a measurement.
{"formula": "Zr3TiS8", "space_group": "R-3m", "property": "infrared spectrum", "method": {"name": "r²SCAN+rVV10, from the harmonic vibrations at Γ and the Born charges, with the response to a field in r²SCAN", "program": "dft", "known_error": "In our tests of r²SCAN on 200 measured infrared and Raman lines of 41 crystals, half of the frequencies were within 1.6% and nine in ten within 7%, soft ones worst, but no intensity was compared with a measurement."}, "notes": ["By symmetry, the optical modes are 3A1g + 4Eg, seen in Raman spectra alone; 5A2u + 7Eu, seen in infrared spectra alone; and 2A1u + A2g, seen in neither.", "Only a few kinds of bond are examined in naming a mode's motion, so it may also stretch others.", "The lines are at their harmonic, transverse frequencies. Stability away from Γ wasn't calculated. Intensities are areas, averaged over directions and for a mole of the formula as it's written. A relative one has the largest as 100, and is null where symmetry forbids the line. Brackets give the direction of the field that is absorbed. Only the main shares of the kinetic energy are given."], "caution": "The crystal's structure or ground state is in some doubt; see the notes after the results.", "structure": {"cell": {"a": 7.235, "c": 17.923}, "sites": [["Zr", "9d", 0.5, 0, 0.5], ["Ti", "3b", 0, 0, 0.5], ["S", "6c", 0, 0, 0.2482], ["S", "18h", 0.16, 0.84, 0.5792]], "relaxed_in": "r²SCAN+rVV10", "starting_structure": "a calculated one from the Alexandria database"}, "values": {"infrared_active_lines": 12, "strongest_line_cm-1": 140, "its_intensity_km_per_mol": 6440, "total_intensity_km_per_mol": 11862, "highest_polar_longitudinal_frequency_cm-1": 359, "lines": [{"frequency_cm-1": 53, "symmetry": "Eu (⊥ c)", "relative_intensity": 5, "raman_active": false, "kinetic_energy": "Zr 79%"}, {"frequency_cm-1": 68, "symmetry": "A2u (∥ c)", "relative_intensity": 0, "raman_active": false, "kinetic_energy": "Ti 62%, Zr 25%"}, {"frequency_cm-1": 91, "symmetry": "A1u", "relative_intensity": null, "raman_active": false, "kinetic_energy": "Zr 96%"}, {"frequency_cm-1": 95, "symmetry": "Eu (⊥ c)", "relative_intensity": 41, "raman_active": false, "kinetic_energy": "Zr 54%, Ti 34%", "motion": "stretches Ti–S and Zr–S"}, {"frequency_cm-1": 140, "symmetry": "Eu (⊥ c)", "relative_intensity": 100, "raman_active": false, "kinetic_energy": "S 55%, Zr 45%"}, {"frequency_cm-1": 178, "symmetry": "A2u (∥ c)", "relative_intensity": 0, "raman_active": false, "kinetic_energy": "S 60%, Zr 39%"}, {"frequency_cm-1": 187, "symmetry": "Eu (⊥ c)", "relative_intensity": 2, "raman_active": false, "kinetic_energy": "S 71%, Zr 20%"}, {"frequency_cm-1": 202, "symmetry": "Eu (⊥ c)", "relative_intensity": 28, "raman_active": false, "kinetic_energy": "S 75%", "motion": "stretches Zr–S"}, {"frequency_cm-1": 214, "symmetry": "A1u", "relative_intensity": null, "raman_active": false, "kinetic_energy": "S 96%", "motion": "stretches Zr–S"}, {"frequency_cm-1": 223, "symmetry": "Eg", "relative_intensity": null, "raman_active": true, "kinetic_energy": "S 100%", "motion": "stretches Ti–S"}, {"frequency_cm-1": 250, "symmetry": "A2g", "relative_intensity": null, "raman_active": false, "kinetic_energy": "S 100%", "motion": "stretches Zr–S"}, {"frequency_cm-1": 256, "symmetry": "Eg", "relative_intensity": null, "raman_active": true, "kinetic_energy": "S 100%", "motion": "stretches Zr–S"}, {"frequency_cm-1": 258, "symmetry": "A2u (∥ c)", "relative_intensity": 0, "raman_active": false, "kinetic_energy": "S 78%", "motion": "stretches Ti–S"}, {"frequency_cm-1": 271, "symmetry": "Eg", "relative_intensity": null, "raman_active": true, "kinetic_energy": "S 100%", "motion": "stretches Zr–S"}, {"frequency_cm-1": 274, "symmetry": "Eu (⊥ c)", "relative_intensity": 0, "raman_active": false, "kinetic_energy": "S 84%", "motion": "stretches Zr–S"}, {"frequency_cm-1": 281, "symmetry": "A1g", "relative_intensity": null, "raman_active": true, "kinetic_energy": "S 100%", "motion": "stretches Zr–S"}, {"frequency_cm-1": 312, "symmetry": "A1g", "relative_intensity": null, "raman_active": true, "kinetic_energy": "S 100%", "motion": "stretches Ti–S"}, {"frequency_cm-1": 333, "symmetry": "A1g", "relative_intensity": null, "raman_active": true, "kinetic_energy": "S 100%", "motion": "stretches Zr–S"}, {"frequency_cm-1": 334, "symmetry": "Eg", "relative_intensity": null, "raman_active": true, "kinetic_energy": "S 100%", "motion": "stretches Zr–S"}, {"frequency_cm-1": 337, "symmetry": "A2u (∥ c)", "relative_intensity": 6, "raman_active": false, "kinetic_energy": "S 55%, Zr 30%, Ti 16%", "motion": "stretches Zr–S"}, {"frequency_cm-1": 338, "symmetry": "Eu (⊥ c)", "relative_intensity": 0, "raman_active": false, "kinetic_energy": "S 45%, Zr 32%, Ti 23%", "motion": "stretches Zr–S"}, {"frequency_cm-1": 338, "symmetry": "A2u (∥ c)", "relative_intensity": 0, "raman_active": false, "kinetic_energy": "S 51%, Zr 45%", "motion": "stretches Zr–S"}]}, "ground_state": {"method": "r²SCAN+rVV10", "program": "dft", "energy_above_hull_meV_per_atom": 26, "magnetic_order": "none"}, "notes_on_the_results": {"notes": ["The Born charges, as means over directions and each element's atoms, are 5.33 for Zr, 5.42 for Ti and −2.68 for S. A line's dipole needn't follow from the mean Born charges, since their principal values run from 1.83 to 7.76 for Zr, from 1.99 to 7.13 for Ti and from −3.91 to −0.94 for S.", "The remaining notes are on the crystal's structure and ground state.", "The crystal's relaxation began in space group C2/m with 12 atoms in the primitive cell, and ended within 0.03 Å of the higher symmetry of space group R-3m.", "At its size, the gap in r²SCAN+rVV10 is typically 20 to 40% too narrow, by our tests, and can be under half the real one."]}, "run_times": {"this_property": ["r²SCAN+rVV10 finite-difference Γ-point phonons with their ground state (12 atoms, 100 k-points): 16 min on 16 vCPUs (Intel Xeon).", "r²SCAN DFPT permittivity and Born charges with their ground state (12 atoms, 100 k-points, 480-point k-mesh for the field's response in a reduced basis, 1,120-point k-mesh for the sum of the electric susceptibility): 7.2 min on 16 vCPUs (AMD EPYC).", "Together these used 6.2 vCPU-hours."]}}